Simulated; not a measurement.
{"formula": "TaMo2O8", "space_group": "Cm", "property": "altermagnetism and spin splitting", "method": {"name": "r²SCAN+U (U = 2.7 eV on Mo)", "program": "dft", "known_error": "Its classing of a given order agreed with a second analysis for all 137 antiferromagnets in our tests, so it is as sure as the calculated order and structure."}, "notes": ["The values leave out spin–orbit coupling.", "The remaining notes are on the crystal's structure and ground state.", "The gap in r²SCAN+U may be too narrow, but a U on Mo or W can also open a gap in a crystal that is really a metal.", "r²SCAN+U can choose the wrong magnetic order, or give one to a crystal that really has none.", "A U can give moments to a compound with one d electron that really has none, as it does the metal SrVO₃, and VO₂, whose ions really pair."], "structure": {"cell": {"a": 9.422, "b": 5.897, "c": 6.394, "beta": 96.23}, "sites": [["Ta", "2a", 0, 0, 0], ["Mo", "2a", 0.3616, 0, 0.3067], ["Mo", "2a", 0.6281, 0, 0.7107], ["O", "2a", 0.175, 0, 0.2405], ["O", "2a", 0.4055, 0, 0.5824], ["O", "2a", 0.6747, 0, 0.4629], ["O", "2a", 0.8196, 0, 0.8571], ["O", "4b", 0.0837, 0.2287, 0.8494], ["O", "4b", 0.4308, 0.2475, 0.1986]], "relaxed_in": "r²SCAN+U (U = 2.7 eV on Mo)", "starting_structure": "a calculated one from the Alexandria database"}, "values": {"is_altermagnet": false, "largest_spin_moment_within_a_sphere_μB": 0.39}, "ground_state": {"method": "r²SCAN+U", "program": "dft", "energy_above_hull_meV_per_atom": 44, "magnetic_order": "antiferromagnetic"}, "notes_on_the_results": {"notes": ["In the calculated order, spins are opposed in all of the Mo2–Mo2 pairs at 5.56 Å and in none at 5.90 Å. An element's sites are numbered as they come in the structure. The real crystal's pattern can be another.", "It isn't an altermagnet, since a translation takes one spin's atoms to the other's, which makes the two spins' bands the same at every k-point. None of the orders that were searched is one."]}}